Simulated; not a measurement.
{"formula": "BaTmAgSe3", "space_group": "Cmcm", "property": "effective masses", "method": {"name": "r²SCAN+rVV10 without spin–orbit coupling or phonons, as the bare bands' conductivity masses, averaged over each edge's carriers at 300 K", "program": "Our DFT code and BoltzTraP2 26.3.1", "known_error": "We have no test with 4f electrons in the core, and in our tests against HSE06 with spin–orbit coupling, r²SCAN's mean masses were 8% off for the electrons of 12 semiconductors and 13% off for the holes of nine, which were mostly too light."}, "notes": ["A carrier's mass is the harmonic mean over directions.", "The distance to the next band is the least at one k-point, among the states within 0.1 eV of the edge.", "Real 4f levels, which are left out, can lie within the gap, and then take the place of a band edge.", "Coordinates of k are in the reciprocal axes of the conventional cell.", "The remaining notes are on the crystal's structure and ground state.", "Tm is calculated as trivalent, with its 4f electrons held in the core, so their moment and levels are left out. Its PAW file is pslibrary's, regenerated with an added f projector that was set by agreement with VASP.", "Tm's empty 4f level may really lie below the conduction band, and narrow the gap.", "r²SCAN+rVV10 puts Cu's and Ag's filled d levels too high, so such a compound's gap is typically 0.6 to 1.1 eV too narrow, and can close."], "values": {"electron_mass_mₑ": 0.63, "electron_masses_by_direction_mₑ": {"along a": 0.36, "along b": 0.97, "along c": 1.0}, "electron_density_of_states_mass_mₑ": 0.7, "effective_density_of_conduction_states_at_300_K_per_cm3": 1.5e+19, "conduction_bottom_at": "zone-boundary point k = (0, 1, 0)", "distance_to_the_next_conduction_band_eV": 0.35, "hole_mass_mₑ": 0.62, "hole_masses_by_direction_mₑ": {"along a": 0.34, "along c": 0.94, "along b": 1.2}, "hole_density_of_states_mass_mₑ": 0.68, "effective_density_of_valence_states_at_300_K_per_cm3": 1.4e+19, "valence_top_at": "Γ", "distance_to_the_next_valence_band_eV": 0.02}, "structure": {"cell": {"a": 4.215, "b": 14.067, "c": 10.576}, "sites": [["Ag", "4c", 0, 0.4672, 0.25], ["Ba", "4c", 0, 0.7507, 0.25], ["Tm", "4a", 0, 0, 0], ["Se", "4c", 0, 0.0777, 0.25], ["Se", "8f", 0, 0.3645, 0.0463]], "relaxed_in": "r²SCAN+rVV10", "starting_structure": "a calculated one from the Alexandria database"}, "ground_state": {"method": "r²SCAN+rVV10", "program": "our DFT code", "energy_above_hull_meV_per_atom": 0, "magnetic_order_without_4f_moments": "none"}, "run_times": {"this_property": ["Our DFT code, r²SCAN+rVV10 single point with band energies, 6 runs (12 atoms, 48 k-points): from 11 s (bands at 42 k-points) to 29 s (bands at 320 k-points) on 16 vCPUs (Intel Xeon), summing to 2.2 min.", "BoltzTraP2, band interpolation and Boltzmann transport (12 atoms, 6 bands, 498 irreducible k-points): 15 s on 4 vCPUs (AMD EPYC).", "Together these used 36 vCPU-minutes."]}}